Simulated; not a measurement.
{"material": "amorphous C₈₆B₈H₆ at 3.199 g/cm³", "nominal_atomic_percent": {"B": 8.0, "C": 86.0, "H": 6.0}, "how_its_cells_were_made": "Learned potentials (NEPs) cooled 6 melts of about 102 atoms (starting temperature 4000 K) at 8.8 to 140 K/ps, at the stated density. Of several coolings of each, the amorphous one of lowest energy was annealed by the learned potential PET-MAD. The amorphous ones were 6 from NEP89. VASP, in r²SCAN+rVV10 without spin, then relaxed each glass's atoms at 0 K. Springs hindered gas molecules from forming while it was hot. The density is an input. So fast a quench leaves far more dangling bonds than a real film has, and the composition may really crystallise or unmix.", "cell": "Number 4 of 6. One cell's values scatter about the glass's.", "atoms_in_the_cell": {"B": 8, "C": 87, "H": 6}, "structure": {"method": "A learned potential's quench, last relaxed in r²SCAN+rVV10 by our DFT code.", "cubic_cell_side_angstrom": 8.389, "positions_angstrom": {"B": [[5.07, 4.72, 3.8], [2.3, 3.12, 7.82], [0.19, 0.76, 3.88], [0.26, 3.47, 0.73], [7.7, 1.67, 6.03], [4.17, 8.34, 1.46], [2.05, 7.67, 7.25], [2.98, 6.7, 4.45]], "C": [[7.52, 3.96, 6.63], [5.86, 7.8, 6.52], [3.58, 7.37, 6.86], [0.19, 4.85, 4.36], [7.28, 8.16, 6.9], [5.38, 8.31, 5.16], [3.74, 6.35, 3.25], [4.09, 1.74, 5.72], [2.45, 5.05, 6.2], [1.43, 2.86, 4.12], [5.6, 4.9, 2.28], [1.34, 8.31, 2.05], [4.34, 1.39, 7.16], [1.69, 1.19, 5.91], [1.53, 8.33, 3.5], [0.13, 2.83, 6.62], [0.76, 2.66, 7.95], [1.51, 4.36, 3.98], [7.68, 0.56, 7.98], [1.46, 7.04, 4.43], [6.33, 4.68, 4.64], [5.81, 6.66, 0.6], [3.09, 1.53, 7.92], [7.4, 6.95, 4.59], [2.57, 3.52, 6.35], [8.18, 5.17, 0.24], [2.7, 4.9, 4.7], [4.92, 2.82, 0.71], [2.77, 0.77, 3.7], [3.91, 3.23, 5.75], [7.06, 4.4, 8.12], [6.2, 7.75, 4.0], [4.94, 4.41, 1.01], [7.17, 3.38, 1.09], [1.28, 1.09, 1.32], [0.3, 0.71, 5.41], [3.87, 2.83, 3.37], [6.29, 3.63, 5.76], [0.65, 6.0, 2.37], [7.36, 4.15, 3.69], [0.73, 1.18, 8.3], [3.56, 4.8, 1.21], [7.03, 4.46, 2.21], [4.12, 0.48, 2.89], [6.97, 0.4, 3.1], [3.89, 3.93, 4.41], [1.46, 2.69, 5.68], [5.74, 6.26, 6.16], [1.42, 6.87, 0.11], [1.53, 3.74, 1.58], [5.65, 6.4, 2.03], [3.57, 5.82, 7.05], [6.3, 1.82, 2.86], [0.27, 6.3, 3.84], [2.13, 2.25, 1.81], [5.68, 5.23, 8.33], [6.97, 6.82, 1.51], [1.89, 0.81, 7.4], [3.09, 5.45, 2.32], [2.59, 4.01, 0.63], [6.25, 2.15, 1.34], [8.18, 5.06, 5.83], [7.85, 5.61, 1.62], [2.53, 2.17, 3.27], [6.53, 2.25, 5.19], [3.35, 2.22, 0.76], [0.77, 5.79, 7.92], [1.01, 5.65, 6.47], [3.71, 7.8, 5.39], [8.19, 7.76, 5.79], [5.32, 8.16, 0.41], [6.63, 0.71, 0.69], [5.05, 3.72, 6.59], [4.77, 8.28, 7.41], [1.12, 7.09, 5.98], [5.21, 2.57, 7.63], [0.19, 2.23, 3.51], [4.92, 1.66, 3.47], [4.97, 7.21, 3.03], [7.14, 8.24, 1.81], [4.98, 5.23, 7.03], [7.2, 2.66, 3.83], [1.69, 4.87, 2.57], [6.92, 5.83, 5.39], [1.18, 7.08, 1.44], [5.29, 1.4, 4.93], [3.01, 0.78, 5.19]], "H": [[5.04, 6.32, 5.35], [3.3, 7.65, 1.12], [0.21, 2.37, 2.44], [3.21, 5.74, 8.06], [6.24, 2.27, 7.56], [4.07, 3.28, 2.44]]}}, "density": {"method": "It's an input.", "g_per_cm3": 3.2}, "pressure": {"method": "The static pressure at that density, in r²SCAN+rVV10 by our DFT code.", "known_error": "It was within 1.5 GPa of VASP's in 19 films. It depends on the quench, and isn't a prediction of a deposited film's stress.", "caution": "Some of these results are doubtful; see the notes after them.", "gpa": 18.3, "notes_on_the_results": {"caution": ["At this density the quenched network is strongly compressed, so the values below aren't those of a film that is free of stress."]}}, "thermal_conductivity": {"method": "Calculated by the harmonic theory of Allen and Feldman, in r²SCAN+rVV10 without spin, by our plane-wave PAW DFT code. That relaxed the cell's atoms again at its volume, to 0.003 eV/Å, and found its force constants by perturbation theory, at 500 eV and the k-point (¼, ¼, ¼). They were interpolated to 4×4×4 wavevectors. The long-ranged forces of the Born charges are left out in this cell, and the levels there are smeared by 0.05 eV. A mode's diffusivity sums its couplings to the others by the heat flux, and we gave that sum's delta function a Gaussian's standard deviation of 3.1 meV, which is four spacings of the lower half of the modes. The modes have Bose–Einstein statistics, and the structure is frozen at every temperature. Anharmonicity, the long free paths of sound waves, any electrons' heat and a film's interfaces are left out.", "known_error": "It failed its check, and can read far too low. For 17 films of silicon nitride, silicon and carbon at room temperature, it gave a median 0.7 of the measured value, and 0.4 to 1.0 for eight in ten. It told them apart no better than one constant does. Hydrogenated silicon came out at a third of the measured value, and a bulk diamond-like carbon at under a tenth. Three carbon films read 0.8 to 1.5 at room temperature, and 0.4 to 0.9 at 100 K.", "cautions": ["Some of these results are doubtful; see the notes after them."], "at_300_k_w_per_m_k": 2.29, "along_x_y_and_z_at_300_k_w_per_m_k": [2.23, 2.25, 2.4], "by_temperature_w_per_m_k": {"100 K": 0.43, "150 K": 0.891, "200 K": 1.39, "250 K": 1.87, "300 K": 2.29, "400 K": 2.94, "500 K": 3.37, "600 K": 3.67}, "notes_on_the_results": {"cautions": ["In this cell, halving or doubling the Gaussian changes the value at 300 K by 15%.", "In this cell, halving or doubling the Gaussian changes the value at 100 K by 45%.", "Its response to a field was very uneven, or off by over 10% by the program's estimate, so it was run again without the field."]}}, "run_times": ["r²SCAN+rVV10 relaxation, perturbation theory with a field and Allen–Feldman sums in our DFT code (101 atoms): 366 s on 16 vCPUs (AMD EPYC).", "r²SCAN+rVV10 relaxation, perturbation theory and Allen–Feldman sums in our DFT code (101 atoms): 278 s on 16 vCPUs (AMD EPYC)."]}